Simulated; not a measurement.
{"formula": "SnBr4·5H2O", "space_group": "C2/c", "property": "refractive index and optical absorption", "method": {"name": "r²SCAN+rVV10 by independent particles, moved to HSE06's gap, without excitons, local fields, phonons or spin–orbit coupling", "program": "dft", "known_error": "In our tests on three crystals of molecules or rare-gas atoms the refractive index was 6 to 9% too high, partly because their relaxed cells are denser than the measured ones."}, "notes": ["The onsets rest on HSE06's gap, which is too narrow in such crystals, and leave out excitons, which lower a real edge and so take back much of that error, or reverse it. In our two tests, that gap lay 0.3 and 0.4 eV above the measured edge of absorption.", "The remaining notes are on the crystal's structure and ground state.", "In a crystal of molecules, the gap in r²SCAN+rVV10 was typically 35 to 45% narrower than by G₀W₀ in our tests."], "caution": "Some of these results are doubtful; see the notes after them.", "values": {"refractive_index_at_long_wavelengths": 1.77, "electronic_permittivity": 3.12, "refractive_index_at_589_nm": 1.81, "refractive_index_at_589_nm_by_polarisation": {"along b": 1.77, "at 42° from c": 1.8, "at 26° from a": 1.85}, "birefringence_at_long_wavelengths": 0.071, "birefringence_at_589_nm": 0.082, "abbe_number": 24, "onset_of_direct_absorption_at_1_per_μm_eV": 3.66, "onset_above_band_gap_eV": 0.1, "onset_of_direct_absorption_at_10_per_μm_eV": 4.19, "direct_absorption_at_589_nm_per_μm": 0, "efficiency_of_an_ideal_solar_cell_0.5_μm_thick_by_direct_absorption_percent": 0.7}, "structure": {"cell": {"a": 12.698, "b": 9.997, "c": 8.751, "beta": 105.6}, "sites": [["Sn", "4e", 0, 0.2397, 0.25], ["O", "4e", 0, 0.6924, 0.25], ["O", "8f", 0.075, 0.0724, 0.3894], ["O", "8f", 0.1354, 0.1097, 0.7038], ["H", "8f", 0.0312, 0.3665, 0.8388], ["H", "8f", 0.0917, 0.1885, 0.7172], ["H", "8f", 0.1059, 0.0781, 0.5067], ["H", "8f", 0.1103, -0.0047, 0.8362], ["H", "8f", 0.2108, 0.1406, 0.7378], ["Br", "8f", 0.1205, 0.4048, 0.447], ["Br", "8f", 0.1471, 0.2193, 0.098]], "relaxed_in": "r²SCAN+rVV10", "starting_structure": "a measured one from the Crystallography Open Database"}, "ground_state": {"method": "r²SCAN+rVV10", "program": "dft", "energy_above_hull_meV_per_atom": 0, "magnetic_order": "none"}, "notes_on_the_results": {"notes": ["Every transition is moved up by 0.75 eV, which makes the least direct gap 3.56 eV, as in HSE06. That is also its band gap.", "The transition across r²SCAN+rVV10's least direct gap, at Γ, is weak: its Kane energy 2|p|²/m is 0.45 eV, as a mean over polarisations. The first transition at that point whose mean Kane energy is 1 eV or more lies 2.43 eV higher.", "Some polarisation reaches 1 per μm at 3.58 eV, and at 3.96 eV all of them do, a spread of 0.39 eV. The first polarisation lies at 26° from a and the last at 48° from c, 84° apart.", "Up to 11 eV, the mean ε₂, smoothed by 0.1 eV, has peaks of 1.7 at 4.6 eV, 1.1 at 5.7 eV, 0.94 at 6.4 eV and 4.4 at 9.4 eV.", "Spin–orbit coupling, which is left out, narrows the least direct gap by 0.07 eV, and may move the onsets by as much."]}, "run_times": {"this_property": ["HSE06 single point with band energies (40 atoms, 18 k-points, bands at 4 k-points): 27 s on 16 vCPUs (Intel Xeon).", "r²SCAN+rVV10 single point with independent-particle optics (40 atoms, 45 k-points, 198 bands, k·p interpolation between the k-points): 36 s on 16 vCPUs (Intel Xeon).", "r²SCAN+rVV10 single point with independent-particle optics (40 atoms, 45 k-points, 1 k-point for the optics, 62 empty bands): 24 s on 16 vCPUs (Intel Xeon).", "Together these used 23 vCPU-minutes."]}}